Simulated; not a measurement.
{"formula": "SrNi4O8", "space_group": "R-3m", "property": "barrier to an ion's migration", "of": {"ion": "O", "charge": -2, "mechanism": "vacancy", "path": "the easiest"}, "method": {"name": "r²SCAN+U (U = 2.4 eV on Ni) in a supercell, on paths from nudged elastic bands in the learned potential PET-OMat", "program": "The DFT code, with UPET 0.3.1 and ASE 3.30 for the paths", "known_error": "For doubly charged ions in magnets we have compared only two barriers with measurements, and r²SCAN+U was within the measured range for Co in CoO, and 0.4 eV above it for Ni in NiO, where half of that came from a saddle that ended in a higher electronic state."}, "notes": ["The barrier is the least energy, above the lowest form of one isolated vacancy, at which the hops that were found join into an endless path. The energy to make the vacancy, its binding to other defects, and zero-point motion are left out.", "The supercell has 104 atoms and repeats every 11.3 Å, with the crystal's lattice held. The vacancy is made by removing O²⁻, against a uniform background charge, so no polaron goes with it.", "The potential's own figures and the size corrections come from structures that the learned potential PET-OMat relaxed and DFT didn't. The potential was trained on PBE, and has no notion of charge.", "Each energy has its own size correction, for the strain between the defect and its periodic copies, which the potential finds in a cell of 312 atoms. By a sum over point charges, the charge's interaction with its copies makes the barrier too high by about 0.4 eV divided by the static permittivity, which wasn't calculated.", "An element's sites are numbered in the order in which the structure lists them.", "The search follows a limited number of forms and hops, and can miss a lower path.", "Fixed settings of the search for hops, unless a run says otherwise: BFGS relaxes the defect's forms to 0.015 eV/Å or for 150 steps, whichever comes first. Each hop is first relaxed halfway along, in up to 5 of the roomiest ways past the atoms in between. Only hops that may bear on a barrier, and a few more, get a band, by one of those ways. Another way gets one only if its middle lies below that band's top, so a lower way can be missed. A band starts with 5 to 9 images between its ends, and has springs of 1 eV/Å² and the improved tangent. FIRE moves it to 0.3 eV/Å or for 25 steps, and then, with its top image climbing and looser limits for the others, to 0.04 eV/Å or for 80 steps. A band that passes a resting place is split there. A top image that hasn't settled is then moved on its own, by BFGS. A hop is given up if its ends relax to other places, if over 0.12 eV/Å is left on its top image, or if an atom jumps over 2.2 Å between images. In a larger cell BFGS relaxes each form and saddle to 0.01 eV/Å or for 110 steps, with a saddle kept from moving along its band. Any band still running 120 minutes into the search is stopped, and so is any relaxation at 180 minutes.", "Fixed settings of DFT's correction of a hop: it takes up to 10 quasi-Newton steps, which start from the potential's force constants and move no atom over 0.2 Å. They end once the next is predicted to change the energy by under 0.02 eV, or 0.06 after the last that is allowed, and that change is added. A saddle whose first forces reach 0.15 eV/Å (rms) is also tested by a step off it, if any step is left.", "The remaining notes are on the crystal's structure and ground state.", "In our tests on oxides of divalent Mn or Ni, the gap in r²SCAN with a U was mostly too narrow, by up to 1.8 eV.", "r²SCAN+U can choose the wrong magnetic order, or give one to a crystal that really has none."], "caution": "Some of these results are doubtful; see the notes after them.", "values": {"barrier_eV": 1.49, "path_crosses_the_crystal": "in the ab plane", "hops_calculated_in_DFT": [{"between": "O1 and O2", "length_Å": 2.84, "direction": "along a", "saddle_above_the_lowest_form_eV": 1.49}], "neighbours_of_the_moving_ion": {"at_the_limiting_saddle": "1 Ni at 1.77 Å, 1 more Ni at 2.52 Å and 1 Sr at 2.53 Å", "nearest_other_atom_there": "O at 2.55 Å", "nearest_Ni_there_had_they_not_moved": "1.87 Å", "nearest_Ni_when_it_is_on_its_lattice_site": "3 at 1.87 to 2.00 Å"}, "size_correction_in_the_barrier_eV": -0.06, "by_the_learned_potential_alone": {"barrier_eV": 1.36, "energies_along_the_limiting_hop_without_size_correction_eV": [0.0, 0.32, 1.01, 1.42, 1.23, 0.72, 0.63], "limiting_hop_bows_by_Å": 0.6}}, "structure": {"cell": {"a": 5.667, "c": 17.92}, "sites": [["Sr", "3a", 0, 0, 0], ["Ni", "3b", 0, 0, 0.5], ["Ni", "9d", 0.5, 0, 0.5], ["O", "6c", 0, 0, 0.2198], ["O", "18h", 0.1562, 0.8438, 0.1114]], "relaxed_in": "r²SCAN+U (U = 2.4 eV on Ni)", "starting_structure": "a calculated one from the Materials Project"}, "ground_state": {"method": "r²SCAN+U", "program": "dft", "energy_above_hull_meV_per_atom": 38, "magnetic_order": "antiferromagnetic"}, "notes_on_the_results": {"notes": ["In PET-OMat the perfect supercell is slightly unstable: relaxed from small random shifts, its atoms end up to 0.19 Å from their sites, and its energy falls by 0.5 meV per atom, or 0.05 eV in all. The hops are those of the distorted supercell, with one of each kind standing for the rest, though sites that should be alike differ by 0.03 eV.", "As the potential relaxes it, without DFT, the vacancy is lowest at O1. It is 0.58 eV higher at O2.", "The supercell's net moment is 0.0 μB with the vacancy at rest, and 0.0 at the saddle. Each was started from one pattern of spins, and other states of the spins or orbitals, which weren't searched, could shift the barrier.", "On the potential's vacancy and saddle, r²SCAN+U found forces of 0.41 eV/Å (rms). Relaxing them in r²SCAN+U moved atoms by up to 0.14 Å. That took 6 steps for the vacancy and 6 steps for the saddle.", "Of 15 candidate hops, the potential has a finished band for 9. With no correction for the cell's size, it has the limiting hop's top at 1.42 eV. The lowest hops that this calculation left to the potential are one from O1 to O2, of 2.48 Å, with its top at 2.01 eV; one from O1 to O1, of 5.22 Å, at 2.28 eV; one from O2 to O2, of 2.63 Å, at 2.61 eV. Those with no finished band include one from O2 to O2, of 2.66 Å along a, whose roughly relaxed middle lies at 2.00 eV.", "No barrier is given for all three directions, since the search in the learned potential failed to reach the saddle of a hop that may decide the barrier.", "PET-OMat learned the oxides and fluorides of Ni with a Hubbard U. PET-OMat takes no spins as input, and learned mostly from parallel ones.", "In the supercell the potential has 1.42 eV for the saddle that limits its own easiest path, and on the same structures, with no atom moved, a second potential, MACE-MPA-0, has 1.53 eV.", "The remaining notes are on the crystal's structure and ground state.", "Learned potentials relaxed some other structures of this formula and put them higher, and DFT didn't calculate them, so one may still be lower."]}, "run_times": {"this_property": ["The learned potential PET-OMat, relaxations and nudged elastic bands for a vacancy's hops, then single points of the smaller cell in MACE-MPA-0 (103 atoms, at least 9 paths, minima and saddles relaxed again with 311 atoms): 53 min on 16 vCPUs (AMD EPYC).", "The learned potential PET-OMat, finite-difference Hessian to precondition DFT's steps, 2 runs (103 atoms): 1.9 to 2.0 min each on 4 vCPUs (AMD EPYC).", "r²SCAN+U single point, 15 runs (103 atoms, 4 k-points, spin-polarised, charged cell): 57 s to 2.0 min each on 16 vCPUs (AMD EPYC), summing to 21 min.", "Together these used 20 vCPU-hours."]}}